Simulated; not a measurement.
{"material": "amorphous Si₆₆N₃₄ at 2.391 g/cm³", "family": "covalent amorphous films", "design": {"base": "Si", "second": "N", "second_percent": 34, "third": null, "third_percent": 0, "fourth": null, "fourth_percent": 0, "packing": 90}, "nominal_atomic_percent": {"N": 34.0, "Si": 66.0}, "method": "One cell of this glass, which learned potentials quenched from the melt and DFT then relaxed. One cell's values scatter about the glass's. Springs hindered gas molecules from forming while it was hot, and where there is Si they also hinder any O from bonding to C or H. The density is an input. So fast a quench leaves far more dangling bonds than a real film has, and the composition may really crystallise or unmix. VASP then calculated the cells in r²SCAN+rVV10 at one k-point, without spin. A cell counts as relaxed if no force is over 0.15 eV/Å. A learned potential proposes how the ions follow a strain or a field, and directions in which it slides are pinned. That can leave one cell's modulus a fifth too high. The moduli are Voigt's averages, an upper bound. Neighbours are counted within 0.4 Å of the sum of their covalent radii but not across four-membered rings, and their means are over the atoms other than hydrogen. The mean bond length averages each kind of bond's median, and leaves out bonds to hydrogen. The formation energy is from the elements' crystals and molecules, whose runs had their own cutoff and k-meshes, with no correction. The electrons' responses are plain r²SCAN's. The spectrum is of independent electrons on a finer mesh, with the empty bands raised by HSE06's shift. The index is at 633 nm, from ε∞ in a finite field, with that spectrum's dispersion. A defect's absorption can pull a cell's index below √ε∞.", "check_against_measurements": {"summary": "Against measurements on deposited films, at their measured densities, this method's mean error, and its root-mean-square error in a change, were: Young's modulus 15% high and 31% (9 cases, and 4 with no value); index 31% high and 76% (10 cases, and 7 with no value); dielectric constant κ 4% low and 23% (13 cases, and 1 with no value). Over amorphous materials of all sorts, they were 1% high and 2% for 50 bond lengths, and 1% high and 13% for 53 coordination numbers. The index did no better than predicting no change. No formation energy or thermal conductivity was compared.", "properties": {"Young's modulus": {"bar": "missed, with an error in a change of 31%, against a bar of 22% and 143% for predicting no change", "least_change_taken_as_resolved": "37%"}, "dielectric constant κ": {"bar": "missed, with an error in a change of 23%, against a bar of 15% and 40% for predicting no change", "least_change_taken_as_resolved": "27%"}, "mean bond length": {"bar": "missed, with an error in a change of 2.7% among films, against a bar of 2% and 22% for predicting no change", "least_change_taken_as_resolved": "4%"}, "mean coordination number": {"bar": "missed, with an error in a change of 13% (15% among films), against a bar of 10% and 69% for predicting no change", "least_change_taken_as_resolved": "17%"}}, "failed": {"refractive index": "an error in a change of 76%, against a bar of 3.5% and 18% for predicting no change"}}, "atoms_in_the_cell": {"N": 34, "Si": 66}, "density_g_per_cm3": 2.391, "youngs_modulus_gpa": 155.369, "mean_coordination": 3.56, "mean_bond_length_angstrom": 2.038, "formation_energy_ev_per_atom": -0.46, "pressure_gpa": -6.368, "static_dielectric_constant": 12.171, "refractive_index": 3.236, "bulk_modulus_gpa": 87.331, "shear_modulus_gpa": 64.55, "electronic_dielectric_constant": 9.05, "hse06_gap_between_levels_at_gamma_ev": 1.182, "failures": [], "structure_from_the_learned_potential": {"cubic_cell_side_angstrom": 11.74, "positions_angstrom": {"N": [[0.095, 7.34, 1.784], [4.613, 7.129, 11.709], [5.287, 0.185, 0.618], [3.717, 9.751, 11.307], [3.89, 10.379, 8.238], [9.423, 5.896, 1.557], [7.669, 1.229, 11.508], [1.893, 7.506, 4.054], [4.916, 4.774, 1.757], [4.553, 6.722, 3.689], [2.618, 4.723, 4.242], [7.325, 4.157, 0.311], [2.659, 0.683, 0.121], [10.457, 7.987, 11.363], [2.595, 6.155, 1.707], [0.781, 10.182, 0.118], [8.989, 1.473, 3.854], [9.639, 10.536, 4.238], [4.563, 2.905, 11.624], [7.795, 11.328, 2.066], [3.888, 8.226, 6.123], [7.755, 7.192, 11.287], [6.737, 6.656, 1.698], [10.622, 0.045, 1.917], [1.767, 7.665, 11.211], [8.558, 10.053, 11.262], [3.853, 7.695, 9.083], [0.771, 9.848, 3.039], [4.324, 1.062, 9.609], [10.769, 7.911, 4.185], [6.302, 9.306, 0.81], [6.291, 2.257, 2.12], [9.132, 8.773, 2.043], [6.157, 10.786, 10.077]], "Si": [[8.821, 0.192, 8.395], [8.811, 8.371, 8.204], [5.171, 11.498, 8.791], [3.643, 3.222, 4.599], [9.735, 4.562, 8.161], [1.308, 10.592, 4.59], [10.74, 6.315, 4.978], [5.777, 3.509, 0.991], [3.899, 5.673, 0.678], [9.465, 5.058, 3.206], [7.276, 4.705, 4.147], [2.194, 8.437, 5.549], [6.812, 9.217, 7.239], [6.228, 7.648, 0.42], [10.834, 10.898, 5.543], [1.715, 1.042, 1.601], [0.31, 8.727, 10.944], [0.716, 7.454, 7.095], [0.397, 10.89, 1.698], [2.152, 1.331, 3.946], [6.069, 2.691, 3.861], [5.803, 4.845, 7.814], [6.992, 5.976, 6.069], [1.352, 1.072, 8.09], [9.367, 8.883, 3.794], [5.795, 5.829, 2.83], [1.844, 5.366, 7.465], [11.418, 2.2, 9.209], [0.226, 4.475, 8.94], [7.753, 1.584, 5.195], [2.282, 10.848, 11.175], [8.183, 2.889, 11.081], [3.833, 5.898, 8.828], [0.461, 9.199, 8.65], [8.892, 8.39, 10.602], [3.302, 2.303, 8.818], [4.082, 3.486, 6.939], [11.161, 1.692, 1.474], [7.275, 8.3, 5.13], [10.259, 10.14, 7.705], [0.496, 8.165, 3.24], [2.226, 10.753, 8.809], [5.323, 10.375, 11.595], [2.892, 6.232, 3.412], [3.334, 4.015, 10.764], [1.13, 4.767, 5.245], [11.267, 1.349, 6.473], [4.423, 8.776, 7.774], [3.452, 8.093, 10.791], [9.227, 6.404, 6.846], [0.305, 2.634, 4.75], [7.983, 9.833, 1.163], [10.167, 7.476, 1.274], [9.124, 2.294, 7.232], [1.244, 6.553, 0.726], [7.902, 5.817, 0.717], [10.163, 2.761, 3.331], [7.781, 11.447, 10.445], [7.717, 3.605, 8.839], [9.256, 11.718, 3.004], [4.253, 1.234, 11.386], [6.787, 0.821, 1.264], [6.905, 11.608, 7.043], [5.117, 7.598, 5.055], [0.743, 4.497, 11.226], [10.616, 2.879, 11.311]]}}, "structure_relaxed_by_dft": {"cubic_cell_side_angstrom": 11.74, "positions_angstrom": {"N": [[0.096, 7.331, 1.784], [4.61, 7.129, 11.72], [5.312, 0.18, 0.624], [3.731, 9.758, 11.336], [3.933, 10.372, 8.276], [9.423, 5.892, 1.541], [7.68, 1.237, 11.5], [1.887, 7.493, 4.061], [4.924, 4.778, 1.778], [4.54, 6.745, 3.679], [2.604, 4.711, 4.21], [7.338, 4.154, 0.336], [2.682, 0.685, 0.154], [10.468, 8.005, 11.367], [2.587, 6.141, 1.691], [0.793, 10.191, 0.134], [8.948, 1.457, 3.88], [9.62, 10.531, 4.276], [4.56, 2.911, 11.667], [7.81, 11.327, 2.058], [3.879, 8.264, 6.109], [7.765, 7.203, 11.296], [6.737, 6.656, 1.706], [10.637, 0.046, 1.971], [1.763, 7.669, 11.224], [8.576, 10.06, 11.251], [3.851, 7.73, 9.09], [0.778, 9.85, 3.056], [4.43, 1.093, 9.639], [10.763, 7.904, 4.182], [6.325, 9.302, 0.805], [6.303, 2.258, 2.127], [9.136, 8.773, 2.056], [6.185, 10.78, 10.089]], "Si": [[8.776, 0.245, 8.339], [8.836, 8.374, 8.199], [5.206, 11.493, 8.814], [3.609, 3.226, 4.601], [9.673, 4.467, 8.052], [1.288, 10.601, 4.616], [10.708, 6.265, 4.908], [5.784, 3.516, 1.003], [3.903, 5.647, 0.67], [9.452, 5.038, 3.165], [7.282, 4.704, 4.152], [2.158, 8.422, 5.575], [6.81, 9.18, 7.25], [6.229, 7.644, 0.421], [10.843, 10.925, 5.581], [1.707, 1.063, 1.602], [0.319, 8.742, 10.94], [0.713, 7.41, 7.138], [0.41, 10.894, 1.714], [2.069, 1.325, 3.975], [6.047, 2.695, 3.847], [5.743, 5.012, 7.787], [7.091, 5.998, 6.064], [1.643, 1.033, 8.052], [9.36, 8.872, 3.812], [5.796, 5.833, 2.844], [1.844, 5.255, 7.435], [11.578, 2.041, 9.043], [0.2, 4.343, 8.856], [7.676, 1.543, 5.191], [2.3, 10.856, 11.185], [8.168, 2.905, 11.049], [3.78, 5.946, 8.867], [0.505, 9.228, 8.647], [8.907, 8.395, 10.597], [3.436, 2.335, 8.821], [3.987, 3.65, 6.957], [11.139, 1.685, 1.454], [7.263, 8.259, 5.15], [10.264, 10.185, 7.721], [0.499, 8.158, 3.24], [2.283, 10.741, 8.847], [5.341, 10.371, 11.601], [2.879, 6.227, 3.394], [3.313, 4.023, 10.763], [1.09, 4.767, 5.211], [11.43, 1.35, 6.683], [4.444, 8.783, 7.783], [3.448, 8.104, 10.815], [9.307, 6.394, 6.847], [0.235, 2.624, 4.824], [8.0, 9.832, 1.154], [10.171, 7.475, 1.276], [8.705, 2.388, 7.23], [1.225, 6.516, 0.707], [7.9, 5.817, 0.709], [10.128, 2.742, 3.351], [7.806, 11.462, 10.428], [7.554, 3.705, 8.846], [9.248, 11.706, 3.026], [4.281, 1.246, 11.414], [6.805, 0.825, 1.26], [6.882, 11.547, 7.029], [5.076, 7.752, 4.956], [0.727, 4.458, 11.153], [10.638, 2.753, 11.182]]}}, "run_times": ["melt and quenches on learned NEPs in LAMMPS, and an anneal on PET-MAD-S 1.6, 6 runs (100 atoms): 2,587 to 3,400 s each on 4 vCPUs (Intel Xeon).", "r²SCAN+rVV10 relaxation in VASP, 6 runs (100 atoms): 440 to 1,221 s each on 16 vCPUs (AMD EPYC, Intel Xeon).", "r²SCAN response to a field in VASP, 3 runs (100 atoms): 2,255 to 2,435 s each on 16 vCPUs (AMD EPYC).", "r²SCAN response to a field in VASP (again, by damped steps, as the Born charges had missed their sum rule), 2 runs (100 atoms): 4,104 to 5,099 s each on 16 vCPUs (AMD EPYC, Intel Xeon).", "r²SCAN+rVV10 force constants in VASP, 3 runs (100 atoms): 830 to 1,089 s each on 16 vCPUs (AMD EPYC).", "r²SCAN+rVV10 elastic constants in VASP, 6 runs (100 atoms): 748 to 1,841 s each on 16 vCPUs (AMD EPYC, Intel Xeon).", "HSE06 levels in VASP, 4 runs (100 atoms): 105 to 168 s each on 16 vCPUs (AMD EPYC, Intel Xeon).", "r²SCAN optical spectrum in VASP, 4 runs (100 atoms): 417 to 746 s each on 16 vCPUs (AMD EPYC, Intel Xeon).", "r²SCAN response to a field in VASP, with no result: 103 s on 16 vCPUs (AMD EPYC)."]}